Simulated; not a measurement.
{"formula": "C15H18ClNO4S", "space_group": "P2_1", "property": "band gap", "method": {"name": "HSE06, without phonons or spin–orbit coupling, but for the values that name the coupling", "program": "dft", "known_error": "In our tests on crystals of molecules or rare-gas atoms, HSE06's gap was 2 to 4.6 eV narrower than our G₀W₀'s and 3.8 narrower than one measured band gap, though 0.3 above one edge of absorption."}, "notes": ["Coordinates of k are in the reciprocal axes of the conventional cell."], "values": {"band_gap_eV": 4.96, "gap_type": "direct", "valence_top_at": "zone-boundary point k = (0.5, 0, 0)", "conduction_bottom_at": "zone-boundary point k = (0.5, 0, 0)", "least_direct_gap_eV": 4.96, "band_gap_with_spin_orbit_eV": 4.96}, "structure": {"cell": {"a": 6.254, "b": 10.529, "c": 12.053, "beta": 93.85}, "sites": [["C", "2a", -0.0127, 0.0073, 0.3702], ["C", "2a", 0.0304, 0.0132, 0.0148], ["C", "2a", 0.0199, 0.1372, 0.3838], ["C", "2a", 0.1437, 0.9351, 0.3231], ["C", "2a", 0.211, 0.4915, -0.0095], ["C", "2a", 0.2062, 0.194, 0.3507], ["C", "2a", 0.2208, 0.3987, 0.1761], ["C", "2a", 0.2412, 0.3331, 0.372], ["C", "2a", 0.2755, 0.3732, 0.9289], ["C", "2a", 0.2971, 0.9608, 0.7299], ["C", "2a", 0.3302, 0.9906, 0.2887], ["C", "2a", 0.3228, 0.6084, 0.949], ["C", "2a", 0.3607, 0.1202, 0.3032], ["C", "2a", 0.4845, 0.5, 0.3079], ["C", "2a", 0.4943, 0.5146, 0.4339], ["H", "2a", 0.0706, 0.0777, 0.9482], ["H", "2a", 0.0797, 0.0582, 0.094], ["H", "2a", 0.1014, 0.6947, 0.5798], ["H", "2a", 0.1193, 0.9252, 1.0071], ["H", "2a", 0.0934, 0.3761, 0.3984], ["H", "2a", 0.1574, 0.4619, 0.6045], ["H", "2a", 0.2002, 0.2888, 0.9609], ["H", "2a", 0.1483, 0.8373, 0.8092], ["H", "2a", 0.2243, 0.3826, 0.841], ["H", "2a", 0.2763, 0.6928, -0.0059], ["H", "2a", 0.2744, 0.6221, 0.8612], ["H", "2a", 0.368, 0.578, 0.4589], ["H", "2a", 0.3501, 0.0497, 0.5339], ["H", "2a", 0.4494, 0.3616, 0.9371], ["H", "2a", 0.449, 0.9327, 0.2513], ["H", "2a", 0.445, 0.5912, 0.2685], ["H", "2a", 0.5048, 0.1654, 0.277], ["H", "2a", 0.4968, 0.5979, 0.9585], ["O", "2a", 0.0795, 0.3204, 0.1494], ["O", "2a", 0.1394, 0.026, 0.7086], ["O", "2a", 0.2995, 0.4827, 0.1074], ["O", "2a", 0.298, 0.8531, 0.7857], ["N", "2a", 0.3169, 0.4076, 0.2795], ["S", "2a", 0.452, 0.3546, 0.4832], ["Cl", "2a", 0.101, 0.7732, 0.3062]], "relaxed_in": "r²SCAN+rVV10", "starting_structure": "a measured one from the Crystallography Open Database"}, "ground_state": {"method": "r²SCAN+rVV10", "program": "dft", "energy_above_hull_meV_per_atom": 191, "band_gap_eV": 4.03, "magnetic_order": "none"}, "notes_on_the_results": {"notes": ["The valence bands are as high at the zone-boundary point k = (0.5, 0, −0.5), to within 0.01 eV.", "Spin–orbit coupling doesn't change the gap in r²SCAN on this structure, and so is taken not to change HSE06's.", "The remaining notes are on the crystal's structure and ground state.", "Its volume ends 7% smaller than in the measured structure from which it began. The calculation leaves out thermal and zero-point expansion."]}, "run_times": {"this_property": ["HSE06 single point with band energies (80 atoms, 12 k-points, bands at 6 k-points): 53 s on 32 vCPUs (Intel Xeon).", "r²SCAN single point, 2 runs (80 atoms): 14 s (16 k-points) and 42 s (54 k-points) on 16 vCPUs (Intel Xeon).", "r²SCAN single point with band energies, 2 runs (80 atoms, 16 k-points): 20 s (bands at 20 k-points) and 47 s (bands at 61 k-points) on 16 vCPUs (AMD EPYC).", "r²SCAN+SOC single point with band energies (80 atoms, 16 k-points, with a search for the band edges over many further k-points): 6.2 min on 16 vCPUs (Intel Xeon).", "Together these used 2.7 vCPU-hours.", "Of these, the runs added for a study of the band edges with spin–orbit coupling (methods run: r²SCAN, r²SCAN+SOC) used 2.2 vCPU-hours.", "A calculation may also rest on runs that weren't added for it."]}}